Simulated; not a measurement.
{"series": "surface segregation, as the face changes (dopant: Al; its sublattice: Si sites; crystal: 4H-SiC; cover: H)", "what_changes": "the face", "about": "These values are gathered from the members' own records, and the series may have further members that aren't given here. A pair of members is compared in the methods that have both. The methods disagree on it if two put it in opposite orders, each by more than any stated margin, and it's otherwise too close to tell if one is within that margin. Signs are counted likewise. A percentage is null where the mean size is within the margin. Agreement between methods doesn't show that they're right.", "quantities": [{"quantity": "the segregation energy from a deep layer to the lowest site in the outermost layer of the atoms that it replaces, with any cover left in place, in eV", "methods_and_checks": ["Plane-wave PAW DFT on slabs in the DFT code, with no zero-point terms. The structures were relaxed with r²SCAN+rVV10, and any other method is a single point on those. This sort of step missed our check against measurements. Against 6 measured segregation enthalpies on Si(001) and Ge(001), r²SCAN+rVV10 was off by 0.29 eV on average (53% of their mean size), and too low in 4. On the same structures the error was 0.30 eV (53%) in HSE06-D3(BJ), 0.26 eV (47%) in rev-vdW-DF2, 0.28 eV (51%) in RPBE. Of 9 differences over 0.3 eV between those cases, r²SCAN+rVV10 had the right sign in 8, and was off by 0.39 eV (72%) on average. The references are all one laboratory's, from growth that may not have reached equilibrium, and no compound was checked. RPBE has no dispersion term, so can put a state that dispersion binds, as it does a large adsorbed molecule, far too high. The methods' agreement is therefore also counted without it. "], "members": [{"member": "(000-1)", "r²SCAN+rVV10": 0.18, "HSE06-D3(BJ)": 0.18, "rev-vdW-DF2": 0.17, "RPBE": 0.19}, {"member": "(0001)", "r²SCAN+rVV10": 0.4, "HSE06-D3(BJ)": 0.4, "rev-vdW-DF2": 0.35, "RPBE": 0.38}, {"member": "(11-20)", "note": "The program warned of one of its states in HSE06-D3(BJ).", "r²SCAN+rVV10": 0.39, "HSE06-D3(BJ)": 0.34, "rev-vdW-DF2": 0.34, "RPBE": 0.4}], "agreement": {"margin": 0.03, "all methods but RPBE": {"on_each_member's_sign": {"agree": 3, "disagree": 0}, "on_each_pair's_order": {"agree": 2, "disagree": 0, "too_close_to_tell": 1}}, "all methods": {"on_each_member's_sign": {"agree": 3, "disagree": 0}, "on_each_pair's_order": {"agree": 2, "disagree": 0, "too_close_to_tell": 1}}, "HSE06-D3(BJ) against r²SCAN+rVV10": {"on_each_member's_sign": {"agree": 3, "disagree": 0}, "on_each_pair's_order": {"agree": 2, "disagree": 0, "too_close_to_tell": 1}, "mean_difference": -0.0167, "mean_absolute_difference_as_percent_of_the_mean_size": 5.2, "mean_absolute_difference_in_changes_between_members_as_percent_of_their_mean_size": 22.7}, "rev-vdW-DF2 against r²SCAN+rVV10": {"on_each_member's_sign": {"agree": 3, "disagree": 0}, "on_each_pair's_order": {"agree": 2, "disagree": 0, "too_close_to_tell": 1}, "mean_difference": -0.0367, "mean_absolute_difference_as_percent_of_the_mean_size": 11.3, "mean_absolute_difference_in_changes_between_members_as_percent_of_their_mean_size": 18.2}, "RPBE against r²SCAN+rVV10": {"on_each_member's_sign": {"agree": 3, "disagree": 0}, "on_each_pair's_order": {"agree": 2, "disagree": 0, "too_close_to_tell": 1}, "mean_difference": 0.0, "mean_absolute_difference_as_percent_of_the_mean_size": 4.1, "mean_absolute_difference_in_changes_between_members_as_percent_of_their_mean_size": 13.6}}}, {"quantity": "the segregation energy from a deep layer to the lowest site in the second outermost layer of the atoms that it replaces, with any cover left in place, in eV", "methods_and_checks": ["Plane-wave PAW DFT on slabs in the DFT code, with no zero-point terms. The structures were relaxed with r²SCAN+rVV10, and any other method is a single point on those. This sort of step missed our check against measurements. Against 6 measured segregation enthalpies on Si(001) and Ge(001), r²SCAN+rVV10 was off by 0.29 eV on average (53% of their mean size), and too low in 4. On the same structures the error was 0.30 eV (53%) in HSE06-D3(BJ), 0.26 eV (47%) in rev-vdW-DF2, 0.28 eV (51%) in RPBE. Of 9 differences over 0.3 eV between those cases, r²SCAN+rVV10 had the right sign in 8, and was off by 0.39 eV (72%) on average. The references are all one laboratory's, from growth that may not have reached equilibrium, and no compound was checked. RPBE has no dispersion term, so can put a state that dispersion binds, as it does a large adsorbed molecule, far too high. The methods' agreement is therefore also counted without it. "], "members": [{"member": "(000-1)", "r²SCAN+rVV10": -0.03, "HSE06-D3(BJ)": -0.03, "rev-vdW-DF2": -0.02, "RPBE": -0.02}, {"member": "(0001)", "r²SCAN+rVV10": 0.02, "HSE06-D3(BJ)": 0.02, "rev-vdW-DF2": 0.02, "RPBE": 0.01}, {"member": "(11-20)", "note": "The program warned of one of its states in HSE06-D3(BJ).", "r²SCAN+rVV10": 0.1, "HSE06-D3(BJ)": 0.1, "rev-vdW-DF2": 0.1, "RPBE": 0.1}], "agreement": {"margin": 0.03, "all methods but RPBE": {"on_each_member's_sign": {"agree": 1, "disagree": 0, "too_close_to_tell": 2}, "on_each_pair's_order": {"agree": 3, "disagree": 0}}, "all methods": {"on_each_member's_sign": {"agree": 1, "disagree": 0, "too_close_to_tell": 2}, "on_each_pair's_order": {"agree": 2, "disagree": 0, "too_close_to_tell": 1}}, "HSE06-D3(BJ) against r²SCAN+rVV10": {"on_each_member's_sign": {"agree": 1, "disagree": 0, "too_close_to_tell": 2}, "on_each_pair's_order": {"agree": 3, "disagree": 0}, "mean_difference": 0.0, "mean_absolute_difference_as_percent_of_the_mean_size": 0.0, "mean_absolute_difference_in_changes_between_members_as_percent_of_their_mean_size": 0.0}, "rev-vdW-DF2 against r²SCAN+rVV10": {"on_each_member's_sign": {"agree": 1, "disagree": 0, "too_close_to_tell": 2}, "on_each_pair's_order": {"agree": 3, "disagree": 0}, "mean_difference": 0.00333, "mean_absolute_difference_as_percent_of_the_mean_size": 6.7, "mean_absolute_difference_in_changes_between_members_as_percent_of_their_mean_size": 7.7}, "RPBE against r²SCAN+rVV10": {"on_each_member's_sign": {"agree": 1, "disagree": 0, "too_close_to_tell": 2}, "on_each_pair's_order": {"agree": 2, "disagree": 0, "too_close_to_tell": 1}, "mean_difference": 0.0, "mean_absolute_difference_as_percent_of_the_mean_size": 13.3, "mean_absolute_difference_in_changes_between_members_as_percent_of_their_mean_size": 15.4}}}, {"quantity": "the segregation energy from a deep layer to a bare top site, whose covering atom goes to the gas as half a molecule, in eV", "methods_and_checks": ["Plane-wave PAW DFT on slabs in the DFT code, with no zero-point terms. The structures were relaxed with r²SCAN+rVV10, and any other method is a single point on those. This sort of step missed our check against measurements. Against 6 measured segregation enthalpies on Si(001) and Ge(001), r²SCAN+rVV10 was off by 0.29 eV on average (53% of their mean size), and too low in 4. On the same structures the error was 0.30 eV (53%) in HSE06-D3(BJ), 0.26 eV (47%) in rev-vdW-DF2, 0.28 eV (51%) in RPBE. Of 9 differences over 0.3 eV between those cases, r²SCAN+rVV10 had the right sign in 8, and was off by 0.39 eV (72%) on average. The references are all one laboratory's, from growth that may not have reached equilibrium, and no compound was checked. RPBE has no dispersion term, so can put a state that dispersion binds, as it does a large adsorbed molecule, far too high. The methods' agreement is therefore also counted without it. "], "members": [{"member": "(0001)", "r²SCAN+rVV10": -0.62, "HSE06-D3(BJ)": -1.12, "rev-vdW-DF2": -0.51, "RPBE": -0.58}, {"member": "(11-20)", "note": "The program warned of one of its states in HSE06-D3(BJ).", "r²SCAN+rVV10": -0.62, "HSE06-D3(BJ)": -1.04, "rev-vdW-DF2": -0.56, "RPBE": -0.62}], "agreement": {"margin": 0.03, "all methods but RPBE": {"on_each_member's_sign": {"agree": 2, "disagree": 0}, "on_each_pair's_order": {"agree": 0, "disagree": 1}}, "all methods": {"on_each_member's_sign": {"agree": 2, "disagree": 0}, "on_each_pair's_order": {"agree": 0, "disagree": 1}}, "HSE06-D3(BJ) against r²SCAN+rVV10": {"on_each_member's_sign": {"agree": 2, "disagree": 0}, "on_each_pair's_order": {"agree": 0, "disagree": 0, "too_close_to_tell": 1}, "mean_difference": -0.46, "mean_absolute_difference_as_percent_of_the_mean_size": 74.2, "mean_absolute_difference_in_changes_between_members_as_percent_of_their_mean_size": null}, "rev-vdW-DF2 against r²SCAN+rVV10": {"on_each_member's_sign": {"agree": 2, "disagree": 0}, "on_each_pair's_order": {"agree": 0, "disagree": 0, "too_close_to_tell": 1}, "mean_difference": 0.085, "mean_absolute_difference_as_percent_of_the_mean_size": 13.7, "mean_absolute_difference_in_changes_between_members_as_percent_of_their_mean_size": null}, "RPBE against r²SCAN+rVV10": {"on_each_member's_sign": {"agree": 2, "disagree": 0}, "on_each_pair's_order": {"agree": 0, "disagree": 0, "too_close_to_tell": 1}, "mean_difference": 0.02, "mean_absolute_difference_as_percent_of_the_mean_size": 3.2, "mean_absolute_difference_in_changes_between_members_as_percent_of_their_mean_size": null}}}]}